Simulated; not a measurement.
{"formula": "Ag2CdIn2", "space_group": "C2/m", "property": "relaxed structure and formation energy", "method": {"name": "r²SCAN", "program": "dft", "known_error": "On alloys and other crystals with few anions or none in our tests, it missed measured formation enthalpies by 0.05 eV per atom and volumes by 1.5% on average. Its competing phases and elements may have used any of our builds. Put on one zero, their energies agreed within 0.13 meV per atom in nine of ten, but about one magnetic run in fifty ended in another state."}, "notes": ["A learned potential took the relaxation's first steps, and DFT finished it. No distortion of lower symmetry was looked for, except any that an order of spins or orbitals brings, so the crystal may be unstable against one.", "The hull is built from a list of measured and predicted phases of these elements, in the same method. Most of those were relaxed by a learned potential and then loosely by DFT, which in a few left the potential's cell as it was.", "In our tests the cohesive energies of 22 transition metals missed by 0.4 eV per atom on average, and a compound carries its elements' errors in proportion.", "The states at the Fermi level are averaged over about 0.1 eV.", "The formation energy is relative to fcc Ag, hcp Cd and tetragonal In.", "Our list of phases has no other structure of this formula, so none was compared."], "structure": {"cell": {"a": 8.208, "b": 4.771, "c": 5.605, "beta": 89.66}, "sites": [["Ag", "4i", 0.3339, 0, 0.1413], ["Cd", "2a", 0, 0, 0], ["In", "4i", 0.3325, 0, 0.6382]], "relaxed_in": "r²SCAN", "before_relaxation": {"source": "a calculated one from the Alexandria database", "space_group": "C2/m", "cell": {"a": 8.216, "b": 4.827, "c": 5.734, "beta": 90.11}, "sites": [["Ag", "4i", 0.3359, 0, 0.1451], ["Cd", "2a", 0, 0, 0], ["In", "4i", 0.3296, 0, 0.6405]]}}, "values": {"formation_energy_eV_per_atom": -0.051, "energy_above_hull_meV_per_atom": 15, "cohesive_energy_eV_per_atom": 2.37, "band_gap_eV": 0.0, "states_at_fermi_level_per_eV_per_atom": 0.23, "unenhanced_sommerfeld_coefficient_mJ_per_K2_per_mol_of_atoms": 0.54, "density_g_per_cm3": 8.44, "volume_Å3_per_atom": 21.95, "magnetic_order": "none", "dimensions_of_bonding": 3, "is_polar": false, "nearest_neighbours_Å": {"Ag–In": 2.79, "Ag–Cd": 2.86}, "neighbours": {"Ag": "5 In (1 at 2.79, 1 at 2.82 and 3 at 3.01 Å), 3 Cd at 2.86 Å and 3 Ag (1 at 3.15 and 2 at 3.18 Å)", "Cd": "6 Ag at 2.86 Å and 6 In (2 at 3.39 and 4 at 3.42 Å)", "In": "5 Ag (1 at 2.79, 1 at 2.82 and 3 at 3.01 Å), 3 In at 3.15 Å and 3 Cd (1 at 3.39 and 2 at 3.42 Å)"}, "lowest_mixture_of_other_formulas": [{"formula": "AgIn2", "space_group": "Fm-3m", "share_of_atoms": 0.6, "formation_energy_eV_per_atom": -0.066, "structure_is_by_analogy": true}, {"formula": "AgCd", "space_group": "P31m", "share_of_atoms": 0.4, "formation_energy_eV_per_atom": -0.068, "structure_is_by_analogy": true}], "energy_above_that_mixture_meV_per_atom": 15}, "notes_on_the_results": {"notes": ["The crystal's structure is within 0.1 Å of space group P-3m1.", "The AgIn₂ in the mixture lies 19 meV per atom below a measured form, which is in space group I4/mcm (COD 1509415).", "The AgCd in the mixture lies 3 meV per atom below a measured form, which is in space group Pm-3m (COD 9008796).", "The relaxed crystal is itself among the listed phases, one from Alexandria.", "No lower state came from starting with parallel spins."]}, "run_times": {"relaxation_and_ground_state": ["The learned potential PET-MAD, first guess at the structure, which DFT may not use (5 atoms): 15 s on 4 vCPUs (AMD EPYC).", "r²SCAN single point, 4 runs (5 atoms): from 10 s (300 k-points, light settings) to 17 s (84 k-points, spin-polarised) on 4 vCPUs (Intel Xeon), summing to 57 s.", "r²SCAN relaxation, 2 runs (5 atoms, 5 steps): 9 s (360 k-points) and 21 s (847 k-points) on 16 vCPUs (Intel Xeon).", "r²SCAN single point with band energies (5 atoms, 384 k-points, bands at 514 k-points): 13 s on 16 vCPUs (Intel Xeon).", "Together these used 16 vCPU-minutes."]}}